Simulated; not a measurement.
{"formula": "K2PtBr6", "space_group": "C2/m", "property": "electric field gradients and quadrupole couplings", "method": {"name": "r²SCAN+rVV10", "program": "dft", "known_error": "In our tests on 74 crystals, 83 quadrupole couplings of various elements lay typically 10% from the measured ones, and within 25% four times in five, though small ones can be far off."}, "notes": ["The gradients are for atoms at rest. Vzz is the tensor's principal value of largest size. A coupling is the size of eQVzz/h, for the isotope's tabulated quadrupole moment Q (Stone, IAEA, INDC(NDS)-0833, 2021). A site's number counts its element's sites in the structure's order.", "Spin–orbit coupling is left out, which can move the gradients at and beside Pt. In our tests it moved some heavy elements' by next to nothing, and Bi's in Bi₂Se₃ by over half.", "The remaining notes are on the crystal's structure and ground state.", "In our tests on compounds of Rh, Ir, Pd, Pt or Au with oxygen or a halogen, the gap in r²SCAN+rVV10 was typically 30 to 50% narrower than HSE06's, which may itself be too wide."], "values": {"sites": {"K": {"Vzz_1e21_V_per_m2": -0.42, "asymmetry": 0.45, "isotope": "39K", "quadrupole_coupling_size_MHz": 0.61, "highest_NQR_line_MHz": 0.315}, "Pt": {"Vzz_1e21_V_per_m2": null}, "Br1": {"Vzz_1e21_V_per_m2": 55.4, "asymmetry": 0.0, "Vzz_axis": "towards a neighbouring Pt", "isotope": "79Br", "quadrupole_coupling_size_MHz": 414, "highest_NQR_line_MHz": 207}, "Br2": {"Vzz_1e21_V_per_m2": 54.9, "asymmetry": 0.03, "Vzz_axis": "towards a neighbouring Pt", "isotope": "79Br", "quadrupole_coupling_size_MHz": 410, "highest_NQR_line_MHz": 205}}}, "structure": {"cell": {"a": 12.329, "b": 7.224, "c": 7.405, "beta": 126.14}, "sites": [["K", "4i", 0.2489, 0, 0.7436], ["Pt", "2a", 0, 0, 0], ["Br", "4i", 0.2463, 0, 0.2928], ["Br", "8j", 0.0265, 0.2416, 0.7904]], "relaxed_in": "r²SCAN+rVV10", "starting_structure": "a calculated one from the Open Quantum Materials Database"}, "ground_state": {"method": "r²SCAN+rVV10", "program": "dft", "energy_above_hull_meV_per_atom": 0, "magnetic_order": "none"}, "notes_on_the_results": {"notes": ["In 10²¹ V/m², Vzz comes out as +0.45 (asymmetry 0.12) at Pt. That isn't given as a value, since it's what is left of large parts that cancel, on which our codes have disagreed.", "By Löwdin's projections, Br1's p orbital along the axis of Vzz holds 1.48 electrons, and the two across it 1.96 each on average; Br2's p orbital along the axis of Vzz holds 1.48 electrons, and the two across it 1.96 each on average. These counts move charge from anions to cations, so they compare only between sites with like neighbours, and to about 0.03 electron. In our tests such counts followed large changes of a gradient, but not always those of about 10%."]}, "run_times": {"this_property": ["r²SCAN+rVV10 single point with electric field gradients (9 atoms, 144 k-points): 28 s on 4 vCPUs (Intel Xeon).", "r²SCAN+rVV10 single point (9 atoms, 144 k-points): 41 s on 4 vCPUs (Intel Xeon).", "Together these used 4.6 vCPU-minutes."]}}